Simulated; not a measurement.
{"formula": "Ba5In2Bi", "space_group": "I4/mcm", "property": "surface energy and work function", "of": {"face": "(1 0 1)", "terminations": ["Ba, with Ba at 0.26 Å and In at 0.90 Å beneath it as cut", "Ba, with In at 0.64 Å beneath it as cut"]}, "method": {"name": "r²SCAN on a slab", "program": "dft"}, "notes": ["The cut breaks 9.1 Ba–Ba (3.96 to 4.65 Å), 6.8 Ba–In (3.64 to 3.76 Å), 5.7 Ba–Bi (3.84 to 4.12 Å) and 1.1 In–In (2.92 Å) bonds per nm², for the two new faces together.", "The slab's two sides differ, so its energy and stress are their means, and any pair of numbers is in the order of the terminations.", "The slab is bare and stoichiometric. A learned potential (PET-OMat) chose its cut and starting positions, from which r²SCAN relaxed it, with its middle held.", "The values leave out spin–orbit coupling."], "caution": "Some of these results are doubtful; see the notes after them.", "structure": {"cell": {"a": 9.303, "c": 16.476}, "sites": [["Ba", "4c", 0, 0, 0], ["Ba", "16l", 0.1768, 0.6768, 0.1451], ["In", "8h", 0.3889, 0.8889, 0], ["Bi", "4a", 0, 0, 0.25]], "relaxed_in": "r²SCAN", "starting_structure": "a calculated one from the Alexandria database", "slab": {"atoms": 32, "thickness_A": 16.2, "surface_cell": {"a": 9.3, "b": 10.54, "gamma": 116.2}}}, "values": {"mean_surface_energy_J_per_m2": null, "work_function_eV": null}, "ground_state": {"method": "r²SCAN", "program": "dft", "energy_above_hull_meV_per_atom": 7, "magnetic_order": "ferromagnetic", "kind_of_order_is_decided_in_this_method": false}, "notes_on_the_results": {"notes": ["More than 3.5 Å below the face, neighbouring atoms move 0.7 Å against each other as the slab relaxes, so it may no longer be a piece of this crystal. So its figures are unreliable, and none is given as a value.", "The remaining notes are on the crystal's structure and ground state.", "The magnetic order is undecided, since the lowest states are too close to rank with confidence. DFT often gives a metal weak moments that the real one lacks, so this one's may not be real."], "on_the_method": {"known_error": "None applies, since it gives no value."}}, "run_times": {"this_property": ["The learned potential PET-OMat, first guess at the structure, which DFT may not use (16 atoms): 10 s on 4 vCPUs (AMD EPYC).", "The learned potential PET-OMat, screening and relaxations of candidate slabs, 3 runs (at most 96 atoms): from 60 s (1 face) to 6.5 min (14 faces) on 16 vCPUs (AMD EPYC), summing to 9.1 min.", "r²SCAN relaxation in a fixed cell, 6 runs (spin-polarised, cell with vacuum): from 1.8 min (32 atoms, 16 k-points, 5 steps) to 53 min (48 atoms, 12 k-points, 23 steps) on 16 vCPUs (Intel Xeon), summing to 1.7 h.", "r²SCAN single point, 10 runs (spin-polarised): from 1.9 min (32 atoms, 36 k-points, cell with vacuum) to 21 min (64 atoms, 24 k-points, cell with vacuum) on 16 vCPUs (Intel Xeon), summing to 90 min.", "Together these used 54 vCPU-hours.", "These runs were for 6 cuts of its faces together."]}}